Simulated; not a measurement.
{"formula": "C15H11CrNO3", "space_group": "P-1", "property": "relaxed structure and formation energy", "method": {"name": "r²SCAN+rVV10", "program": "dft", "known_error": "On molecular and organic crystals with hydrogen in our tests, none with a Hubbard U, it put 14 formation energies 0.1 eV per atom below their measured enthalpies, and made volumes 5% too small, on average. Its competing phases and elements may have used any of our builds. Put on one zero, their energies agreed within 0.13 meV per atom in nine of ten, but about one magnetic run in fifty ended in another state."}, "notes": ["The hull is built from a list of measured and predicted phases of these elements, in the same method. Most of those were relaxed by a learned potential and then loosely by DFT, which in a few left the potential's cell as it was.", "In our tests the cohesive energies of 22 transition metals missed by 0.4 eV per atom on average, and a compound carries its elements' errors in proportion.", "The formation energy leaves out zero-point energy, which matters with so much hydrogen.", "The cohesive energy is relative to free atoms, and not to free molecules.", "An organic compound can lie far above the hull and still keep, since its bonds change only over high barriers.", "The groups are judged by their atoms' distances, and leave out bonds to metals.", "A label such as H1 counts that element's sites, in the structure's order.", "Our list of phases has no other structure of this formula, so none was compared.", "In a crystal of molecules, the gap in r²SCAN+rVV10 was typically 35 to 45% narrower than by G₀W₀ in our tests."], "structure": {"cell": {"a": 7.888, "b": 8.094, "c": 11.495, "alpha": 101.82, "beta": 96.19, "gamma": 117.25}, "sites": [["N", "2i", 0.205, 0.4236, 0.4554], ["H", "2i", 0.0451, 0.4134, 0.9443], ["H", "2i", 0.075, 0.4693, 0.3091], ["H", "2i", 0.085, -0.0194, 0.5865], ["H", "2i", 0.1656, 0.157, 0.3003], ["H", "2i", 0.1961, 0.9394, 0.1222], ["H", "2i", 0.2063, 0.8204, 0.4073], ["H", "2i", 0.2984, 0.5531, 0.8305], ["H", "2i", 0.3559, 0.2541, 0.5547], ["H", "2i", 0.4187, 0.9684, 0.6209], ["H", "2i", 0.492, 0.7567, 0.7219], ["H", "2i", 0.504, 0.4495, 0.6879], ["Cr", "2i", 0.2166, 0.1632, 0.859], ["C", "2i", 0.0492, 0.3202, 0.8639], ["C", "2i", 0.0705, 1.0013, 0.2726], ["C", "2i", 0.0871, 0.88, 0.1734], ["C", "2i", 0.0741, 0.0778, 0.6616], ["C", "2i", 0.1672, 0.5381, 0.4012], ["C", "2i", 0.1877, 0.9324, 0.8723], ["C", "2i", 0.1942, 0.3996, 0.7997], ["C", "2i", 0.2071, 0.2788, 0.6969], ["C", "2i", 0.2406, 0.7346, 0.4562], ["C", "2i", 0.2746, 0.2464, 0.024], ["C", "2i", 0.3202, 0.5025, 0.5681], ["C", "2i", 0.3582, 0.8157, 0.5739], ["C", "2i", 0.359, 0.368, 0.6263], ["C", "2i", 0.399, 0.6982, 0.6308], ["C", "2i", 0.4753, 0.2464, 0.8649], ["O", "2i", 0.1704, 0.7867, 0.8842], ["O", "2i", 0.3104, 0.2975, 0.1302], ["O", "2i", 0.3602, 0.7023, 0.1315]], "relaxed_in": "r²SCAN+rVV10", "before_relaxation": {"source": "a measured one from the Crystallography Open Database", "space_group": "P-1", "cell": {"a": 8.022, "b": 8.159, "c": 11.617, "alpha": 101.42, "beta": 96.37, "gamma": 116.35}, "sites": [["N", "2i", 0.2032, 0.4165, 0.4569], ["H", "2i", 0.0481, 0.4028, 0.9299], ["H", "2i", 0.0827, 0.4729, 0.325], ["H", "2i", 0.0866, 0.0045, 0.5971], ["H", "2i", 0.1445, 0.1223, 0.2934], ["H", "2i", 0.1727, 0.9224, 0.1319], ["H", "2i", 0.2049, 0.7947, 0.41], ["H", "2i", 0.2826, 0.5296, 0.824], ["H", "2i", 0.3611, 0.2674, 0.5681], ["H", "2i", 0.4041, 0.9344, 0.6024], ["H", "2i", 0.477, 0.7443, 0.701], ["H", "2i", 0.4854, 0.4397, 0.6829], ["Cr", "2i", 0.2187, 0.165, 0.8576], ["C", "2i", 0.0552, 0.3235, 0.8633], ["C", "2i", 0.0613, 0.9921, 0.2711], ["C", "2i", 0.0766, 0.8727, 0.1728], ["C", "2i", 0.0797, 0.0843, 0.6635], ["C", "2i", 0.1632, 0.5283, 0.4014], ["C", "2i", 0.1919, 0.9332, 0.8701], ["C", "2i", 0.1969, 0.4, 0.7996], ["C", "2i", 0.21, 0.2808, 0.6984], ["C", "2i", 0.2356, 0.7222, 0.4519], ["C", "2i", 0.2763, 0.2437, 0.0231], ["C", "2i", 0.3194, 0.4983, 0.5671], ["C", "2i", 0.3542, 0.805, 0.5658], ["C", "2i", 0.3603, 0.3678, 0.6284], ["C", "2i", 0.3972, 0.6918, 0.6244], ["C", "2i", 0.4749, 0.2453, 0.8636], ["O", "2i", 0.1756, 0.7894, 0.8813], ["O", "2i", 0.312, 0.2904, 0.1274], ["O", "2i", 0.3652, 0.7058, 0.1319]]}}, "values": {"formation_energy_eV_per_atom": -0.172, "energy_above_hull_meV_per_atom": 288, "cohesive_energy_eV_per_atom": 5.28, "band_gap_eV": 3.07, "gap_is_direct": true, "least_direct_gap_eV": 3.07, "density_g_per_cm3": 1.63, "volume_Å3_per_atom": 10.02, "magnetic_order": "none", "covalent_groups_of_non_metals_per_formula_unit": {"C12H11N": 1, "CO": 3}, "dimensions_of_bonding": 0, "is_polar": false, "nearest_neighbours_Å": {"H–C": 1.08, "C–O": 1.16, "N–C": 1.34, "C–C": 1.39, "Cr–C": 1.81}, "neighbours": {"N": "2 C at 1.34 Å (118° apart)", "H1, H2, H3, H4, H5, H6, H7, H8, H9, H10 and H11": "1 C at 1.08 to 1.09 Å", "Cr": "9 C (3 at 1.81 to 1.82 and 6 at 2.21 to 2.26 Å)", "C1, C2, C3, C4 and C7": "1 H at 1.08 Å, 2 C at 1.40 to 1.42 Å (C–C–C 119 to 121°) and 1 Cr at 2.21 to 2.23 Å", "C5": "1 H at 1.09 Å, 1 N at 1.34 Å and 1 C at 1.39 Å (N–C–C 123°)", "C6, C10 and C15": "1 O at 1.16 Å and 1 Cr at 1.81 to 1.82 Å (O–C–Cr 178 to 179°)", "C8": "3 C (1 at 1.41, 1 at 1.42 and 1 at 1.51 Å) and 1 Cr at 2.26 Å", "C9, C12 and C14": "1 H at 1.08 to 1.09 Å and 2 C at 1.39 to 1.40 Å (C–C–C 118 to 119°)", "C11": "1 N at 1.34 Å and 2 C at 1.40 and 1.51 Å", "C13": "2 H at 1.09 Å (109° apart) and 2 C at 1.51 Å (C–C–C 111°)", "O1, O2 and O3": "1 C at 1.16 Å"}, "lowest_mixture_of_other_formulas": [{"formula": "C", "share_of_atoms": 0.444}, {"formula": "NH3·H2O", "space_group": "Pbca", "share_of_atoms": 0.226, "formation_energy_eV_per_atom": -0.675}, {"formula": "CH4", "space_group": "I-43m", "share_of_atoms": 0.202, "formation_energy_eV_per_atom": -0.258, "structure_is_from": "the Materials Project"}, {"formula": "CrO(OH)", "space_group": "Pmn2_1", "share_of_atoms": 0.129, "formation_energy_eV_per_atom": -1.982, "structure_is_from": "the Materials Project"}], "energy_above_that_mixture_meV_per_atom": 288}, "measured": ["Measured at 173 K: a = 8.022 Å, b = 8.159 Å, c = 11.617 Å, α = 101.42°, β = 96.37° and γ = 116.35° (Duke et al., Organometallics, 2014; COD 4082336). The relaxed volume is 4.5% smaller. In the measured cell, the relaxed fractional coordinates put every atom but H within 0.11 Å of its measured place, and every H within 0.29 Å. A measured place of H is often rough, above all where it was found with X-rays, which hardly see H and put it too near the atom that it is bonded to."], "notes_on_the_results": {"notes": ["DFT reaches this structure both by itself and after a learned potential has taken the relaxation's first steps. No distortion of lower symmetry was looked for, except any that an order of spins or orbitals brings, so the crystal may be unstable against one.", "The strongest bonds, judged by their lengths, form separate CrC₁₅O₃NH₁₁ groups, and the shortest contact between those is H–H at 2.12 Å. Between atoms other than H it is O–O at 3.11 Å.", "The formation energy is relative to N₂ molecules, H₂ molecules, antiferromagnetic bcc Cr, graphite and O₂ molecules.", "No moments survive from a start with parallel spins.", "The band gap is direct, at the zone-boundary point k = (0.5, −0.5, 0.5). The conduction bands are as low at a point near k = (0.4, −0.3, 0.25), to within 0.01 eV. Here k is in the reciprocal axes of the conventional cell."]}, "run_times": {"relaxation_and_ground_state": ["The learned potential PET-OMat, first guess at the structure, which DFT may not use (62 atoms): 31 s on 4 vCPUs (AMD EPYC).", "r²SCAN+rVV10 single point, 2 runs (62 atoms, 18 k-points, spin-polarised): 27 to 43 s each on 16 vCPUs (Intel Xeon).", "r²SCAN+rVV10 relaxation, 5 runs (62 atoms): from 17 s (18 k-points, 2 steps) to 1.7 min (18 k-points, 15 steps) on 16 vCPUs (Intel Xeon), summing to 4.1 min.", "r²SCAN+rVV10 single point with band energies, 2 runs (62 atoms, 18 k-points): 35 s (bands at 48 k-points) and 49 s (bands at 89 k-points) on 16 vCPUs (Intel Xeon).", "Together these used 1.8 vCPU-hours."]}}